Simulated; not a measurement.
{"formula": "YRuP", "space_group": "P-62m", "property": "relaxed structure and formation energy", "method": {"name": "r²SCAN", "program": "dft", "known_error": "On compounds other than oxides and halides in our tests, it missed measured formation enthalpies by 0.06 eV per atom and volumes by 1.6% on average. Its competing phases and elements may have used any of our builds. Put on one zero, their energies agreed within 0.13 meV per atom in nine of ten, but about one magnetic run in fifty ended in another state."}, "notes": ["A learned potential took the relaxation's first steps, and DFT finished it. No distortion of lower symmetry was looked for, except any that an order of spins or orbitals brings, so the crystal may be unstable against one.", "The hull is built from a list of measured and predicted phases of these elements, in the same method. Most of those were relaxed by a learned potential and then loosely by DFT, which in a few left the potential's cell as it was.", "In our tests the cohesive energies of 22 transition metals missed by 0.4 eV per atom on average, and a compound carries its elements' errors in proportion.", "The states at the Fermi level are averaged over about 0.1 eV.", "A label such as P1 counts that element's sites, in the structure's order.", "The formation energy is relative to hcp Y (ferromagnetic in r²SCAN, unlike the real metal; the moments lower that metal by about 40 meV per Y atom), hcp Ru and black P (measured enthalpies usually start from red P or else from white P, which lies higher).", "Our list of phases has no other structure of this formula, so none was compared."], "structure": {"cell": {"a": 6.844, "c": 3.769}, "sites": [["Y", "3f", 0.4078, 0, 0], ["Ru", "3g", 0.7659, 0, 0.5], ["P", "1a", 0, 0, 0], ["P", "2d", "1/3", "2/3", 0.5]], "relaxed_in": "r²SCAN", "before_relaxation": {"source": "a guess, made by putting other elements into another crystal's structure, and relaxing or resizing it with learned potentials", "space_group": "P-62m", "cell": {"a": 6.837, "c": 3.793}, "sites": [["Y", "3f", 0.4108, 0, 0], ["Ru", "3g", 0.7693, 0, 0.5], ["P", "1a", 0, 0, 0], ["P", "2d", "1/3", "2/3", 0.5]]}}, "values": {"formation_energy_eV_per_atom": -1.182, "energy_above_hull_meV_per_atom": 66, "cohesive_energy_eV_per_atom": 5.78, "band_gap_eV": 0.0, "states_at_fermi_level_per_eV_per_atom": 0.27, "unenhanced_sommerfeld_coefficient_mJ_per_K2_per_mol_of_atoms": 0.64, "density_g_per_cm3": 7.2, "volume_Å3_per_atom": 16.99, "magnetic_order": "none", "dimensions_of_bonding": 3, "is_polar": false, "nearest_neighbours_Å": {"Ru–P": 2.47, "Y–P": 2.79}, "neighbours": {"Y": "5 P (1 at 2.79 and 4 at 2.80 Å), 6 Ru (4 at 3.07 and 2 at 3.09 Å) and 4 Y at 3.59 Å", "Ru": "4 P (2 at 2.47 and 2 at 2.69 Å), 2 Ru at 2.77 Å and 6 Y (4 at 3.07 and 2 at 3.09 Å) [RuP₄ tetrahedron, angles 95 to 116°]", "P1": "6 Ru at 2.47 Å and 3 Y at 2.79 Å [PRu₆Y₃ tricapped trigonal prism]", "P2": "3 Ru at 2.69 Å and 6 Y at 2.80 Å"}, "lowest_mixture_of_other_formulas": [{"formula": "YP", "space_group": "Fm-3m", "share_of_atoms": 0.667, "formation_energy_eV_per_atom": -1.872, "structure_is_from": "the Materials Project"}, {"formula": "Ru", "share_of_atoms": 0.333}], "energy_above_that_mixture_meV_per_atom": 66}, "notes_on_the_results": {"notes": ["Through its 5 P, Y shares edges with 6 Y and 6 Ru, and corners with 10 Y (Y–P–Y 120 to 137°) and 6 Ru. Through its 4 P, Ru shares edges with 6 Y and 2 Ru, and corners with 6 Y and 10 Ru (Ru–P–Ru 99 to 142°).", "The relaxed crystal is itself among the listed phases, one built by analogy with a form of ScRuP.", "No lower state came from starting with parallel spins.", "Its electrons could fill whole bands, but these overlap the next by at least 1.37 eV."]}, "run_times": {"relaxation_and_ground_state": ["The learned potential PET-MAD, first guess at the structure, which DFT may not use (9 atoms): 19 s on 4 vCPUs (AMD EPYC).", "r²SCAN single point, 5 runs (9 atoms): from 8 s (250 k-points, light settings) to 22 s (96 k-points, spin-polarised) on 4 vCPUs (AMD EPYC), summing to 74 s.", "r²SCAN relaxation (9 atoms, 360 k-points, 5 steps): 40 s on 4 vCPUs (AMD EPYC).", "r²SCAN relaxation (9 atoms, 832 k-points, 4 steps): 11 s on 16 vCPUs (AMD EPYC).", "r²SCAN single point with band energies (9 atoms, 396 k-points, bands at 144 k-points): 10 s on 16 vCPUs (AMD EPYC).", "Together these used 14 vCPU-minutes."]}}